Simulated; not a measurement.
{"formula": "Y3Cu6Sn5", "space_group": "Immm", "property": "Mössbauer parameters", "of": {"nucleus": "119Sn"}, "method": {"name": "r²SCAN", "program": "dft", "known_error": "In our tests its isomer shifts missed 27 measured ones by 0.12 mm/s on average, and its splittings were typically a quarter off, and too large for tin(II)."}, "notes": ["The parameters are for atoms at rest. Velocities are for the γ ray of 23.87 keV. The splitting has the sign of eQVzz, for the excited level's tabulated quadrupole moment Q of −132 mb (Stone, IAEA, INDC(NDS)-0833, 2021). A site's number counts its element's sites in the structure's order.", "The isomer shift is against CaSnO₃ or SnO₂, from the density at the nucleus by a straight line that is fitted to the measured shifts of 27 sites. How well it ranks similar crystals hasn't been tested.", "Spin–orbit coupling is left out, which can move the gradients at and beside Sn. In our tests it moved some heavy elements' by next to nothing, and Bi's in Bi₂Se₃ by over half.", "The remaining notes are on the crystal's structure and ground state.", "r²SCAN puts grey tin, the reference for Sn, about 0.1 eV per atom too far below white tin, the metal (against the real difference in Mehl et al., arXiv:2010.07168). So a metal's formation energy can be about 0.1 eV too high for each Sn atom, as our fit to measured intermetallics also finds, with a wide scatter. That changes its energy above the hull only where elemental Sn is a competing phase."], "structure": {"cell": {"a": 4.277, "b": 9.892, "c": 12.757}, "sites": [["Y", "2a", 0, 0, 0], ["Y", "4i", 0, 0, 0.3124], ["Cu", "4h", 0, 0.1945, 0.5], ["Cu", "8l", 0, 0.2868, 0.1267], ["Sn", "2d", 0.5, 0, 0.5], ["Sn", "8l", 0, 0.3523, 0.3358]], "relaxed_in": "r²SCAN", "starting_structure": "a calculated one from the Alexandria database"}, "values": {"sites": {"Sn1": {"isomer_shift_mm_per_s": 1.52, "quadrupole_splitting_mm_per_s": 0.87, "Vzz_1e21_V_per_m2": -10.5, "asymmetry": 0.01, "Vzz_axis": "along c"}, "Sn2": {"isomer_shift_mm_per_s": 1.73, "quadrupole_splitting_mm_per_s": -1.39, "Vzz_1e21_V_per_m2": 16.8, "asymmetry": 0.03, "Vzz_axis": "at 65° to its shortest bond (to Cu)"}}, "mean_isomer_shift_mm_per_s": 1.69}, "ground_state": {"method": "r²SCAN", "program": "dft", "energy_above_hull_meV_per_atom": 20, "magnetic_order": "none"}, "notes_on_the_results": {"notes": ["By Löwdin's projections, Sn1's valence shell holds 1.39 s and 3.39 p electrons, of which the p orbital along the axis of Vzz holds 1.15 electrons, and the two across it 1.12 each on average; Sn2's valence shell holds 1.40 s and 3.25 p electrons, of which the p orbital along the axis of Vzz holds 0.92 electrons, and the two across it 1.17 each on average. These counts move charge from anions to cations, so they compare only between sites with like neighbours, and to about 0.03 electron. In our tests such counts followed large changes of a gradient, but not always those of about 10%. In a few test crystals an s electron was worth about +3.6 mm/s of shift, and a p electron −0.4."]}, "run_times": {"this_property": ["r²SCAN single point with electric field gradients, 2 runs (14 atoms): 15 s (324 k-points) and 24 s (675 k-points) on 16 vCPUs (AMD EPYC).", "r²SCAN single point (14 atoms, 324 k-points): 21 s on 16 vCPUs (AMD EPYC).", "Together these used 16 vCPU-minutes."]}}